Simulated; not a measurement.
{"formula": "K2LiMoCl6", "space_group": "R-3m", "property": "band gap", "method": {"name": "HSE06, without phonons or spin–orbit coupling", "program": "dft", "known_error": "In our one test on a magnet of a 4d or 5d metal HSE06's gap was about 2 eV wider than the measured one, and in 44 magnetic insulators of 3d metals it missed by 0.7 eV on average."}, "notes": ["Whether the gap is direct is judged in the zone of the magnetic cell, which is twice as large as the crystal's primitive cell and folds its bands.", "Excitations within a partly filled d shell can absorb light far below this gap.", "An atomic sphere holds only a third to three quarters of a 4d or 5d ion's spin.", "The remaining notes are on the crystal's structure and ground state.", "r²SCAN+U+rVV10 can choose the wrong magnetic order, or give one to a crystal that really has none."], "caution": "The crystal's structure or ground state is in some doubt; see the notes after the results.", "values": {"band_gap_eV": 3.51, "gap_type": "indirect", "least_direct_gap_eV": 3.56, "sizes_of_the_largest_moments_within_atomic_spheres_μB": {"Mo": 2.08}}, "structure": {"cell": {"a": 6.952, "c": 35.108}, "sites": [["K", "6c", 0, 0, 0.1264], ["K", "6c", 0, 0, 0.293], ["Li", "6c", 0, 0, 0.4136], ["Mo", "3a", 0, 0, 0], ["Mo", "3b", 0, 0, 0.5], ["Cl", "18h", 0.1652, 0.8348, 0.4587], ["Cl", "18h", 0.1652, 0.8348, 0.0407]], "relaxed_in": "r²SCAN+U+rVV10 (U = 2.7 eV on Mo)", "starting_structure": "a calculated one from the Alexandria database"}, "ground_state": {"method": "r²SCAN+U+rVV10", "program": "dft", "energy_above_hull_meV_per_atom": 14, "band_gap_eV": 3.59, "magnetic_order": "antiferromagnetic"}, "notes_on_the_results": {"notes": ["The remaining notes are on the crystal's structure and ground state.", "The gap in r²SCAN+U+rVV10 may be too narrow, but a U on Mo or W can also open a gap in a crystal that is really a metal."]}, "run_times": {"this_property": ["HSE06 single point with band energies (40 atoms, 9 k-points, bands at 8 k-points, spin-polarised): 2.4 min on 32 vCPUs (Intel Xeon).", "PBEsol+U single point (40 atoms, 4 k-points, spin-polarised): 26 s on 4 vCPUs (Intel Xeon).", "HSE06 single point (40 atoms, 9 k-points, spin-polarised): 33 s on 32 vCPUs (Intel Xeon).", "Together these used 97 vCPU-minutes."]}}